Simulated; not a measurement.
{"formula": "Ca2LaNi6Pt3", "space_group": "R-3m", "property": "relaxed structure and formation energy", "method": {"name": "r²SCAN", "program": "our DFT code", "known_error": "On magnetic metals in our tests, it missed measured formation enthalpies by 0.08 eV per atom and volumes by 2% on average. Its competing phases and elements may have used any of our builds. Put on one zero, their energies agreed within 0.13 meV per atom in nine of ten, but about one magnetic run in fifty ended in another state."}, "notes": ["A learned potential took the relaxation's first steps, and DFT finished it. No distortion of lower symmetry was looked for, except any that an order of spins or orbitals brings, so the crystal may be unstable against one.", "The values with spin–orbit coupling rest on a further run, with no atom moved and the spins started along c. All the others leave it out. In our tests on six compounds, our DFT code and VASP differed by 0.01 eV per atom on average in the coupling's effect on the formation energy.", "The hull is built from a list of measured and predicted phases of these elements, in the same method. Most of those were relaxed by a learned potential and then loosely by DFT, which in a few left the potential's cell as it was.", "In our tests the cohesive energies of 22 transition metals missed by 0.4 eV per atom on average, and a compound carries its elements' errors in proportion.", "The states at the Fermi level are averaged over about 0.1 eV.", "A label such as Pt1 counts that element's sites, in the structure's order.", "The formation energy is relative to fcc Ca, double hcp La, ferromagnetic fcc Ni and fcc Pt.", "Our list of phases has no other structure of this formula, so none was compared.", "r²SCAN can give a metal moments that are too large, or that the real one lacks, and can choose the wrong order."], "structure": {"cell": {"a": 5.136, "c": 25.347}, "sites": [["Ca", "6c", 0, 0, 0.1417], ["La", "3a", 0, 0, 0], ["Ni", "18h", 0.1662, 0.8338, 0.2502], ["Pt", "3b", 0, 0, 0.5], ["Pt", "6c", 0, 0, 0.3322]], "relaxed_in": "r²SCAN", "before_relaxation": {"source": "a calculated one from the Open Quantum Materials Database", "space_group": "R-3m", "cell": {"a": 5.163, "c": 25.427}, "sites": [["Ca", "6c", 0, 0, 0.1415], ["La", "3a", 0, 0, 0], ["Ni", "18h", 0.1664, 0.8336, 0.2496], ["Pt", "3b", 0, 0, 0.5], ["Pt", "6c", 0, 0, 0.3318]]}}, "values": {"formation_energy_eV_per_atom": -0.464, "energy_above_hull_meV_per_atom": 92, "cohesive_energy_eV_per_atom": 4.89, "band_gap_eV": 0.0, "states_at_fermi_level_per_eV_per_atom": 0.55, "unenhanced_sommerfeld_coefficient_mJ_per_K2_per_mol_of_atoms": 1.31, "density_g_per_cm3": 9.95, "volume_Å3_per_atom": 16.08, "magnetic_order": "ferromagnetic", "kind_of_order_is_decided_in_this_method": true, "net_moment_μB_per_formula_unit": 2.47, "formation_energy_with_spin_orbit_eV_per_atom": -0.454, "band_gap_with_spin_orbit_eV": 0.0, "states_at_fermi_level_with_spin_orbit_per_eV_per_atom": 0.58, "dimensions_of_bonding": 3, "is_polar": false, "nearest_neighbours_Å": {"Ni–Pt": 2.55, "Ca–Ni": 2.97, "La–Pt": 2.97}, "neighbours": {"Ca": "9 Ni (6 at 2.97 and 3 at 3.12 Å), 3 Pt at 3.03 Å, 3 Ca at 3.22 Å and 1 La at 3.59 Å", "La": "6 Pt at 2.97 Å, 12 Ni at 3.32 Å and 2 Ca at 3.59 Å", "Ni": "3 Pt (1 at 2.55, 1 at 2.59 and 1 at 2.60 Å), 4 Ni (2 at 2.56 and 2 at 2.57 Å), 3 Ca (2 at 2.97 and 1 at 3.12 Å) and 2 La at 3.32 Å [icosahedron]", "Pt1": "6 Ni at 2.59 Å and 6 Ca at 3.03 Å [icosahedron]", "Pt2": "6 Ni (3 at 2.55 and 3 at 2.60 Å), 3 La at 2.97 Å and 3 Pt at 2.97 Å"}, "lowest_mixture_of_other_formulas": [{"formula": "LaNi4Pt", "space_group": "Cmmm", "share_of_atoms": 0.5, "formation_energy_eV_per_atom": -0.446, "structure_is_from": "the Materials Project"}, {"formula": "CaNiPt", "space_group": "Imma", "share_of_atoms": 0.5, "formation_energy_eV_per_atom": -0.665, "structure_is_from": "OQMD"}], "energy_above_that_mixture_meV_per_atom": 92}, "run_times": {"relaxation_and_ground_state": ["The learned potential PET-OMat, first guess at the structure, which DFT may not use (12 atoms): 7 s on 4 vCPUs (Intel Xeon).", "Our DFT code, r²SCAN single point, 4 runs (12 atoms): from 22 s (256 k-points, light settings) to 91 s (256 k-points, spin-polarised, light settings) on 4 vCPUs (Intel Xeon), summing to 3.3 min.", "Our DFT code, r²SCAN single point, 10 runs (spin-polarised): from 14 s (12 atoms, 256 k-points, light settings) to 2.1 min (24 atoms, 128 k-points, light settings) on 16 vCPUs (Intel Xeon), summing to 9.7 min.", "Our DFT code, r²SCAN relaxation (12 atoms, 242 k-points, spin-polarised, 4 steps): 28 s on 16 vCPUs (Intel Xeon).", "Our DFT code, r²SCAN single point, 2 runs (24 atoms, 128 k-points, spin-polarised, light settings): 2.2 to 10 min each on 16 vCPUs (Intel Xeon).", "Our DFT code, r²SCAN single point with band energies (12 atoms, 512 k-points, bands at 150 k-points, spin-polarised): 70 s on 16 vCPUs (Intel Xeon).", "Our DFT code, r²SCAN single point with density of states (12 atoms, 108 k-points, 864-point k-mesh for the density of states, spin-polarised): 15 s on 16 vCPUs (AMD EPYC).", "Our DFT code, r²SCAN+SOC single point with density of states (12 atoms, 108 k-points, 864-point k-mesh for the density of states): 71 s on 16 vCPUs (Intel Xeon).", "Together these used 7.0 vCPU-hours."]}}